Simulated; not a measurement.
{"formula": "CsTbS2", "space_group": "R-3m", "property": "Bader charges", "method": {"name": "r²SCAN+rVV10, with Bader's analysis of the density", "program": "our DFT code", "known_error": "In our tests on ten compounds of lanthanides with 4f in the core, our DFT code's charge on the lanthanide was 0.03 to 0.08 e higher than VASP's, and no other element's differed by more."}, "notes": ["A Bader charge is not an oxidation state: in a salt it's usually smaller, and in an alloy it also counts how the atoms share the space.", "Our own script averages the atoms' charges, and gives any maximum of the density on a bond between two like atoms of a non-metal or metalloid to those atoms.", "The remaining notes are on the crystal's structure and ground state.", "Tb is calculated as trivalent, with its 4f electrons held in the core, so their moment and levels are left out. Its PAW file is pslibrary's, regenerated with an added f projector that was set by agreement with VASP.", "The gap in r²SCAN+rVV10 is usually too narrow, but the 4f levels that are left out, above all Pr's and Tb's, can really lie inside a wide gap, and make the real one narrower still."], "structure": {"cell": {"a": 4.073, "c": 24.077}, "sites": [["Cs", "3a", 0, 0, 0], ["Tb", "3b", 0, 0, 0.5], ["S", "6c", 0, 0, 0.2279]], "relaxed_in": "r²SCAN+rVV10", "starting_structure": "a calculated one from the Materials Project"}, "values": {"mean_charges_e": {"Cs": 0.79, "Tb": 1.97, "S": -1.38}, "mean_basin_volumes_Å3": {"Cs": 35.0, "Tb": 16.4, "S": 32.0}}, "ground_state": {"method": "r²SCAN+rVV10", "program": "our DFT code", "energy_above_hull_meV_per_atom": 0, "magnetic_order_without_4f_moments": "none"}, "run_times": {"this_property": ["Our DFT code, r²SCAN+rVV10 single point with Bader charges (4 atoms, 392 k-points): 9 s on 4 vCPUs (AMD EPYC)."]}}